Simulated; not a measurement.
{"formula": "Zr3Ni2Ge4", "space_group": "C2/m", "property": "optical response and colour of a metal", "method": {"name": "r²SCAN", "program": "dft", "known_error": "In our tests on 21 metals, its reflectance near 633 nm missed the measured one by 4 percentage points in the median, but by 19 to 28 in copper, TiN and AuAl₂, and in an earlier test by 38 in VN."}, "notes": ["The spectrum is that of independent particles, without local fields or spin–orbit coupling. The free electrons' damping isn't calculated, but taken as 0.1 eV. The transitions between bands are smeared by 0.1 eV, and their lifetimes, which would smooth peaks and dips, are left out.", "A reflectance is a flat surface's at normal incidence, and the colour is that of its mirror reflection in daylight. They and ε are means over polarisations. The film is free-standing and has that mean ε, and the sunlight is AM1.5G. The sphere is far smaller than the wavelength, and a value for a range is a mean over photon energy.", "The lowest plasmon is taken as the first energy at which ε₁ rises through zero with an ε₂ under 2, or under 5 if that zero is sharp. The strongest peak of energy loss can lie far higher. Over 8 eV ε₁ often grazes zero, so the plasmon can be many eV wide, and another zero could have counted. Its energy hasn't been tested against measurement."], "values": {"unscreened_plasma_energy_of_free_electrons_eV": 2.82, "least_unscreened_plasma_energy_over_polarisations_eV": 2.57, "polarisation_of_plasmon_and_onset": "in the direction in which the crystal conducts best", "lowest_plasmon_eV": 17.84, "interband_onset_eV": null, "reflectance_percent": {"450 nm": 47, "550 nm": 51, "633 nm": 52, "650 nm": 52}, "permittivity_at_633_nm": {"ε1": 3.6, "ε2": 21}, "interband_ε2": {"0.5 eV": 48, "0.75 eV": 35, "1 eV": 33, "1.25 eV": 30, "1.5 eV": 27, "2 eV": 20, "3 eV": 15, "5 eV": 13}, "colour_CIELAB": {"L*": 77, "a*": -1, "b*": 4, "C*": 4}, "sunlight_absorbed_by_an_opaque_piece_percent": 46, "daylight_through_a_10_nm_film_percent": 23, "width_of_hyperbolic_range_eV": 0.0, "absorption_of_a_small_sphere_in_water_um2_per_um3": {"400 to 700 nm": 13, "700 to 1350 nm": 4.7}, "mean_interband_ε2_from_800_to_2500_nm": 33}, "structure": {"cell": {"a": 10.092, "b": 3.997, "c": 7.741, "beta": 108.6}, "sites": [["Zr", "2a", 0, 0, 0], ["Zr", "4i", 0.3735, 0, 0.3065], ["Ni", "4i", 0.3114, 0, 0.6333], ["Ge", "4i", 0.0844, 0, 0.398], ["Ge", "4i", 0.2917, 0, 0.9228]], "relaxed_in": "r²SCAN", "starting_structure": "a calculated one from the Alexandria database"}, "ground_state": {"method": "r²SCAN", "program": "dft", "energy_above_hull_meV_per_atom": 78, "magnetic_order": "none"}, "notes_on_the_results": {"notes": ["The free electrons' plasma energy is 2.82 eV (3.2 nearly perpendicular to the bc plane, 2.7 along b and 2.6 at 7° from c). The plasmon is given for light polarised in the direction in which the crystal conducts best. That polarisation's ε₁ first rises through zero at 0.72 eV, but with an ε₂ of 33 that is too damped to count as a plasmon. The lowest zero that is sharp, or has little loss, is the plasmon at 17.84 eV.", "For light polarised in the direction in which the crystal conducts best, the ε₂ of the transitions between bands is already over 1 at 0.3 eV, the lowest energy that is looked at, so no onset is given. A clear window, in which it stays under 1 just above the plasmon, is looked for only where the plasmon lies under 5 eV.", "At 633 nm, depending on the polarisation, the reflectance runs from 49 to 57%, a contrast of 8 points.", "The absorption of a small sphere of it in water has no strong, clear peak between 0.5 and 5 eV, but rises to 39 μm² per μm³ by 5 eV. The sphere's plasmon needs ε₁ near −3.5 and a small ε₂.", "From 4.39 eV to 4.75 eV, ε₁ is negative for one polarisation and positive for another, and that is the widest of several such stretches. But to count as hyperbolic it has to be larger in size than ε₂ in both, and no such range is 0.05 eV wide. Within that stretch it comes nearest at 4.56 eV, where ε is −0.72 + 12i at 30° from c and 2.4 + 12i at 49° from a."]}, "run_times": {"this_property": ["r²SCAN single point with independent-particle optics (9 atoms, 480 k-points, 240-point k-mesh for the optics, 135 bands, k·p interpolation between the k-points): 43 s on 16 vCPUs (AMD EPYC)."]}}